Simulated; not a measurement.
{"formula": "La2AgIn3", "space_group": "Pmm2", "property": "orbital make-up of the electronic states", "method": {"name": "r²SCAN, with Löwdin's projections of the states", "program": "our DFT code", "known_error": "In our tests on 61 crystals, our DFT code and VASP agreed within 0.05 eV on a centre and 1 point on a share nine times in ten, but another choice of orbitals often changes a share by 10 to 60% of itself, and typically moves a centre by 0.1 eV, or by 0.3 for an early metal's d and 0.7 for a metal's p."}, "notes": ["Our DFT code projects the states on free atoms' orbitals, made orthogonal by Löwdin's method, and our own script averages over energy, so counts and shares are approximate.", "A shell's centre is the mean energy of the middle 80% of its filled states, over all its element's atoms, and its marks are the means around their 10% and 90% points. Its count includes its share of the bonds, so a formally empty shell has one too.", "Energies are from the Fermi level, and states are counted down to −12 eV, or −17 for La 5d, In 5s and In 5p. A shell may have gaps between its marks, so its centre is a mean and needn't be a level. Weight in a distant band can pull a mark far out, and the centre too.", "Densities of states are of both spins, and are converged to about 5%, except beside narrow peaks and in dips. Those at the Fermi level are averaged over about 0.1 eV, so beside a steep edge they take in its tail.", "The rest of the states lies in shells that aren't named, such as most elements' outer s, or in no orbital, as between the atoms. Most metals' empty p shells aren't projected on, so their neighbours' counts and shares take in part of that weight.", "The d shell of La is wide enough to take in part of the neighbours' states, so its weight in the filled states and at the Fermi level can be too high.", "The f shell of La is empty in the free atom, so its count is mixed in from other states, and its weight in the filled states and at the Fermi level depends much on the projection.", "These states are calculated without spin–orbit coupling, which would split In 5p."], "caution": "The crystal's structure or ground state is in some doubt; see the notes after the results.", "values": {"filled_shells": {"La 5d": {"electrons_per_atom": 2.2, "centre_eV": -1.92, "lower_mark_eV": -5.8, "upper_mark_eV": -0.2}, "La 4f": {"electrons_per_atom": 0.1, "centre_eV": -1.31, "lower_mark_eV": -4.3, "upper_mark_eV": -0.2}, "Ag 4d": {"electrons_per_atom": 9.7, "centre_eV": -5.06, "lower_mark_eV": -5.5, "upper_mark_eV": -4.5}, "In 5s": {"electrons_per_atom": 1.1, "centre_eV": -5.77, "lower_mark_eV": -7.4, "upper_mark_eV": -2.8}, "In 5p": {"electrons_per_atom": 2.2, "centre_eV": -2.07, "lower_mark_eV": -5.6, "upper_mark_eV": -0.5}}, "states_at_the_fermi_level_per_eV_per_atom": 0.57, "mean_states_per_eV_per_atom_in_ranges_from_the_fermi_level": {"−1.5 to 0 eV": 0.64, "−0.3 to 0 eV": 0.55, "0 to 0.3 eV": 0.59, "0 to 1.5 eV": 0.67}, "shares_at_the_fermi_level_percent": {"La 5d": 57, "In 5p": 29, "La 4f": 5, "In 5s": 1, "Ag 4d": 1, "the rest": 6}, "states_at_the_fermi_level_per_eV_per_atom_of_its_element": {"La 5d": 0.97, "La 4f": 0.077, "Ag 4d": 0.049, "In 5s": 0.016, "In 5p": 0.33}}, "structure": {"cell": {"a": 3.906, "b": 4.948, "c": 8.568}, "sites": [["La", "1a", 0, 0, 0], ["La", "1b", 0, 0.5, 0.4958], ["Ag", "1c", 0.5, 0, 0.3271], ["In", "1c", 0.5, 0, 0.6552], ["In", "1d", 0.5, 0.5, 0.1725], ["In", "1d", 0.5, 0.5, 0.8335]], "relaxed_in": "r²SCAN", "starting_structure": "a calculated one from the Alexandria database"}, "ground_state": {"method": "r²SCAN", "program": "our DFT code", "energy_above_hull_meV_per_atom": 26, "magnetic_order": "ferromagnetic", "kind_of_order_is_decided_in_this_method": false}, "notes_on_the_results": {"notes": ["Within 1.5 eV of the Fermi level the density of states, per eV and atom and averaged over about 0.1 eV, is highest (1.56) at the upper end of that range. Within 1.5 eV of the Fermi level it is lowest (0.51) at +0.90 eV.", "The remaining notes are on the crystal's structure and ground state.", "The crystal lies 26 meV per atom above another structure of this formula, one from our own calculations in space group P3m1.", "The magnetic order is undecided, since a rougher run with opposed spins, which are slight within the atomic spheres, ended near or below parallel spins and wasn't followed up. DFT often gives a metal weak moments that the real one lacks, so this one's may not be real."]}, "run_times": {"this_property": ["Our DFT code, r²SCAN single point with density of states, 2 runs (6 atoms, 1,768-point k-mesh for the density of states, spin-polarised): 1.9 min (252 k-points) and 4.0 min (1,078 k-points) on 16 vCPUs (Intel Xeon)."]}}